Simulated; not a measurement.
{"material": "amorphous SiO₂/largely crystalline HfO₂ with an oxide layer of 75% Zr and 25% Ta", "family": "dipole layers between amorphous silica and largely crystalline hafnia", "design": {"dopant": "Zr", "codopant": "Ta", "share": 25}, "added_cations_1e14_per_cm2": {"Ta": 1.81, "Zr": 5.44}, "method": "Learned potentials made this structure. NEP89 quenched the two films, and PET-MAD relaxed them, and then, with every mass set to 25 u, melted the middle of the stack at 5000 K, held it at 3200 K for 4.5 ps, cooled it to 1400 K in 9 ps and then to 100 K, and relaxed it. r²SCAN at 500 eV (PAW, Γ point, dipole correction) then relaxed it for up to 12 steps, towards 0.12 eV/Å. Atoms tagged 0 stayed where the potentials put them, and those tagged 2 moved as one body. The undoped stacks' and crystalline oxides' values were calculated beforehand in the DFT code, with the same PAW files. A threshold shift is the vacuum step of a blank, which is the same stack with a layer of HfO₂, less this stack's.", "check_against_measurements": "This method missed its check: for six elements, differences between mean shifts were 0.32 V off, where 0.25 was allowed and predicting no change gives 0.44. That supports a large change's direction, and not its size. The other quantities are unchecked. No measured shift was compared for Zr.", "limits": "There is no silicon channel, gate metal or fixed charge, and the layer was put at the interface by hand. The potentials have no explicit long-range electrostatics. PET-MAD's energies favour large dipoles more than r²SCAN's do, so it probably exaggerates differences between layers. The slab's free faces can set its gap. The melt's height is fixed by an assumed volume for each oxide, which the added thickness mostly repeats.", "note": "This is one small glass. Its step scatters from glass to glass by 0.6 to 1.2 V, depending on the layer, so only the mean of many is a prediction. A state's shares are as the DFT code divides it among the atoms, and another division would give other shares.", "zero_of_the_shifts": "The blank only adds HfO₂ to HfO₂, which should shift nothing, yet its vacuum step lies 0.26 ± 0.05 V from that of the stack with no layer, for an unknown cause. So the zero of these shifts is unsure by about that much, and those from the blank were mostly more negative than the measured ones. This layer's mean shift is negative from the blank and positive from the stack with no layer, so the calculation doesn't show which way it moves a threshold.", "threshold_shift_of_all_cells_V": {"mean": -0.126, "standard_error": 0.059, "cells": 127, "mean_from_the_stack_with_no_layer": 0.139}, "r2SCAN": {"vacuum_step_hafnia_less_silica_eV": -1.76, "slab_gap_eV": 3.756, "highest_filled_state_shares": {"Si": 0.0, "O": 0.95, "Hf": 0.05, "Zr": 0.0, "Ta": 0.0}, "lowest_empty_state_shares": {"Si": 0.0, "O": 0.33, "Hf": 0.09, "Zr": 0.39, "Ta": 0.18}, "threshold_shift_V": -0.034, "largest_force_left_eV_per_angstrom": 0.117, "dopants": {"Ta": {"effective_coordination_number": 5.3, "oxygen_bond_angstrom": 1.951, "share_of_its_oxygens_on_Si": 0.3, "share_of_its_oxygens_on_Hf": 0.6}, "Zr": {"effective_coordination_number": 4.54, "oxygen_bond_angstrom": 2.046, "share_of_its_oxygens_on_Si": 0.33, "share_of_its_oxygens_on_Hf": 0.71}}, "Si_O_Si_bridges": 40, "oxygens_on_one_Si": 16, "O_O_bonds": 0}, "structure_from_the_learned_potentials": {"cell_angstrom": [10.5, 10.5, 29.0], "elements": "Si O O Si O O Si O O O O O O O O O O O Si Si O Si O O O O Si Si O O Si O O Si Si O Si O Si Si O O O O Si Si O O O O O O O Si Si O O O Si Si Si O O Si O O O Si O O O Si O O O O Hf O O O O Hf O O O O Hf O O O O O O Hf O Hf O O Hf O O O O Hf Hf Hf Hf Hf O Hf Hf Hf Hf O Hf Hf Hf O Hf O O O O Hf O Hf O O O O O O O O O O Hf O O Hf O Hf O O O Zr Zr Zr O O O Ta O O O Zr O O O Zr O Zr O O Ta O O O O", "tags": "0010011010001101100100001001101110110010011110000110110111001001011101011112112111121122221212222122122211212111212211221112211122121222112221121111111111111111111111111", "positions_angstrom": [[9.808, 4.388, 5.952], [6.827, 3.411, 7.746], [0.21, 8.887, 10.933], [0.954, 9.727, 6.399], [6.502, 7.398, 5.403], [4.842, 6.596, 9.812], [2.905, 4.418, 9.0], [2.878, 5.903, 8.308], [8.652, 7.807, 9.656], [0.759, 0.532, 5.414], [5.803, 4.938, 5.955], [9.678, 7.114, 7.407], [4.484, 6.706, 18.317], [2.963, 9.81, 11.343], [9.866, 4.404, 7.567], [3.547, 8.601, 9.117], [5.976, 1.153, 12.588], [4.779, 7.23, 7.24], [6.358, 0.833, 6.387], [6.915, 1.136, 13.902], [8.28, 4.0, 5.558], [10.03, 7.358, 5.844], [0.396, 3.266, 5.459], [7.738, 0.859, 7.286], [6.352, 4.549, 10.107], [0.888, 8.255, 5.718], [6.811, 3.658, 6.149], [9.204, 9.139, 10.414], [10.402, 2.088, 14.441], [4.859, 0.7, 7.103], [0.029, 4.115, 9.019], [7.214, 4.7, 16.123], [4.901, 5.484, 12.22], [3.263, 0.778, 7.538], [5.817, 3.454, 9.047], [2.795, 4.638, 10.608], [3.914, 7.117, 8.584], [10.159, 9.804, 7.421], [3.866, 9.939, 10.011], [6.037, 6.415, 6.599], [4.265, 3.652, 8.565], [8.588, 3.46, 12.453], [5.609, 2.116, 9.912], [1.542, 3.619, 8.637], [5.768, 5.846, 10.89], [0.844, 1.93, 6.264], [7.196, 6.24, 7.757], [6.655, 10.052, 5.406], [10.175, 5.834, 5.277], [2.161, 0.984, 16.058], [0.32, 5.373, 10.067], [2.39, 1.992, 6.827], [0.592, 10.126, 13.67], [3.438, 1.455, 15.079], [7.415, 8.677, 5.8], [1.925, 6.681, 11.983], [9.616, 3.092, 9.904], [3.296, 0.705, 9.152], [9.21, 0.554, 7.933], [8.287, 7.394, 8.175], [6.216, 1.071, 10.962], [6.299, 2.237, 5.543], [8.869, 8.301, 5.156], [10.03, 0.886, 13.434], [10.222, 1.77, 7.464], [8.445, 0.616, 13.725], [5.439, 10.198, 10.465], [1.438, 5.273, 11.27], [7.6, 8.695, 7.443], [9.063, 10.469, 9.462], [2.43, 9.941, 7.067], [9.033, 2.43, 11.273], [0.633, 7.71, 15.21], [9.685, 9.969, 16.208], [3.124, 8.63, 16.177], [6.14, 9.106, 23.832], [3.699, 6.329, 13.507], [10.023, 8.115, 19.659], [2.642, 9.109, 23.834], [2.593, 0.308, 20.213], [9.324, 0.013, 20.129], [7.764, 1.091, 19.043], [6.07, 4.903, 20.22], [4.387, 6.704, 21.83], [7.85, 6.099, 13.696], [2.143, 8.226, 19.846], [4.385, 2.706, 23.406], [9.638, 6.668, 23.791], [0.889, 9.428, 22.021], [2.639, 3.854, 23.844], [5.724, 8.283, 13.279], [6.136, 1.413, 23.777], [4.459, 2.146, 16.15], [2.639, 0.043, 22.301], [0.881, 1.458, 21.821], [6.141, 0.044, 22.304], [4.385, 1.453, 21.821], [3.451, 2.839, 19.027], [9.64, 0.048, 22.307], [9.64, 9.111, 23.839], [7.593, 1.116, 16.968], [4.39, 9.426, 22.015], [7.889, 1.457, 21.825], [4.39, 7.96, 23.411], [4.482, 0.986, 19.655], [7.973, 4.83, 19.56], [0.886, 2.706, 23.411], [0.982, 6.593, 19.729], [6.134, 3.855, 23.834], [0.817, 10.085, 19.56], [4.751, 8.937, 14.95], [1.237, 3.537, 14.233], [7.892, 7.96, 23.412], [6.312, 0.057, 20.19], [6.137, 5.294, 22.31], [2.638, 5.295, 22.317], [1.099, 9.53, 15.795], [0.955, 4.269, 12.433], [0.89, 7.962, 23.416], [9.637, 1.415, 23.782], [8.243, 3.094, 18.761], [9.764, 5.377, 20.175], [2.554, 5.34, 20.153], [9.639, 5.298, 22.318], [7.892, 6.706, 21.829], [1.001, 5.961, 15.955], [5.923, 2.045, 18.675], [0.636, 1.372, 18.557], [7.89, 4.18, 22.024], [7.893, 9.429, 22.019], [5.208, 4.452, 17.546], [2.639, 6.667, 23.787], [10.089, 4.834, 15.02], [2.635, 1.413, 23.772], [0.888, 4.181, 22.029], [6.142, 6.664, 23.782], [3.264, 8.392, 18.164], [6.221, 8.388, 16.451], [4.384, 4.177, 22.019], [7.887, 2.708, 23.411], [9.636, 3.857, 23.843], [4.292, 4.776, 19.311], [1.349, 9.385, 17.782], [0.885, 6.709, 21.833], [7.583, 6.627, 18.641], [8.292, 4.325, 14.26], [2.007, 2.323, 17.636], [8.145, 8.366, 19.789], [10.166, 1.405, 11.9], [7.774, 1.484, 10.9], [2.914, 2.544, 14.028], [7.467, 7.821, 12.934], [1.463, 3.805, 16.493], [6.961, 6.8, 11.372], [1.463, 6.468, 17.8], [5.976, 6.298, 16.81], [6.939, 2.592, 14.653], [6.368, 0.012, 14.98], [3.154, 8.206, 13.644], [1.642, 8.794, 12.282], [4.288, 10.036, 18.346], [6.267, 2.828, 16.731], [2.336, 5.369, 14.596], [8.303, 9.137, 11.791], [7.824, 9.704, 16.177], [7.859, 9.466, 18.196], [4.838, 6.559, 15.185], [3.896, 0.124, 14.369], [8.118, 8.549, 14.66]]}, "structure_after_r2SCAN": {"cell_angstrom": [10.5, 10.5, 29.0], "elements": "Si O O Si O O Si O O O O O O O O O O O Si Si O Si O O O O Si Si O O Si O O Si Si O Si O Si Si O O O O Si Si O O O O O O O Si Si O O O Si Si Si O O Si O O O Si O O O Si O O O O Hf O O O O Hf O O O O Hf O O O O O O Hf O Hf O O Hf O O O O Hf Hf Hf Hf Hf O Hf Hf Hf Hf O Hf Hf Hf O Hf O O O O Hf O Hf O O O O O O O O O O Hf O O Hf O Hf O O O Zr Zr Zr O O O Ta O O O Zr O O O Zr O Zr O O Ta O O O O", "tags": "0010011010001101100100001001101110110010011110000110110111001001011101011112112111121122221212222122122211212111212211221112211122121222112221121111111111111111111111111", "positions_angstrom": [[9.808, 4.388, 5.952], [6.827, 3.411, 7.746], [0.191, 8.916, 10.902], [0.954, 9.727, 6.399], [6.502, 7.398, 5.403], [4.826, 6.591, 9.814], [2.903, 4.42, 9.0], [2.878, 5.903, 8.308], [8.651, 7.811, 9.654], [0.759, 0.532, 5.414], [5.803, 4.938, 5.955], [9.678, 7.114, 7.407], [4.265, 6.768, 18.208], [2.927, 9.822, 11.326], [9.866, 4.404, 7.567], [3.539, 8.599, 9.112], [5.887, 1.215, 12.526], [4.779, 7.23, 7.24], [6.358, 0.833, 6.387], [6.802, 1.209, 13.85], [8.28, 4.0, 5.558], [10.03, 7.358, 5.844], [0.396, 3.266, 5.459], [7.738, 0.859, 7.286], [6.335, 4.533, 10.117], [0.888, 8.255, 5.718], [6.811, 3.658, 6.149], [9.183, 9.157, 10.393], [10.294, 2.121, 14.442], [4.859, 0.7, 7.103], [0.023, 4.122, 9.007], [7.083, 4.774, 16.082], [4.886, 5.488, 12.218], [3.263, 0.778, 7.538], [5.813, 3.455, 9.034], [2.766, 4.665, 10.604], [3.914, 7.117, 8.584], [10.159, 9.804, 7.421], [3.843, 9.936, 10.003], [6.037, 6.415, 6.599], [4.265, 3.652, 8.565], [8.502, 3.526, 12.406], [5.594, 2.095, 9.847], [1.537, 3.61, 8.655], [5.754, 5.841, 10.887], [0.844, 1.93, 6.264], [7.196, 6.24, 7.757], [6.655, 10.052, 5.406], [10.175, 5.834, 5.277], [2.029, 1.042, 15.999], [0.292, 5.413, 10.008], [2.39, 1.992, 6.827], [0.483, 10.192, 13.631], [3.303, 1.507, 15.01], [7.415, 8.677, 5.8], [1.866, 6.714, 11.93], [9.581, 3.121, 9.884], [3.28, 0.708, 9.15], [9.21, 0.554, 7.933], [8.287, 7.394, 8.175], [6.182, 1.076, 10.919], [6.299, 2.237, 5.543], [8.869, 8.301, 5.156], [9.926, 0.945, 13.406], [10.222, 1.77, 7.464], [8.335, 0.682, 13.692], [5.42, 10.189, 10.439], [1.391, 5.309, 11.218], [7.6, 8.695, 7.443], [9.044, 10.49, 9.458], [2.43, 9.941, 7.067], [8.968, 2.485, 11.245], [0.569, 7.79, 15.02], [9.53, 9.98, 16.179], [2.977, 8.712, 16.088], [5.902, 9.234, 23.717], [3.609, 6.325, 13.449], [9.792, 8.215, 19.541], [2.404, 9.237, 23.719], [2.36, 0.412, 20.099], [9.096, 0.107, 20.04], [7.559, 1.181, 18.958], [5.833, 5.023, 20.115], [4.149, 6.831, 21.715], [7.705, 6.181, 13.696], [1.925, 8.307, 19.747], [4.147, 2.833, 23.291], [9.4, 6.795, 23.676], [0.651, 9.556, 21.906], [2.401, 3.982, 23.728], [5.634, 8.378, 13.178], [5.898, 1.54, 23.662], [4.35, 2.198, 16.042], [2.401, 0.171, 22.185], [0.643, 1.586, 21.706], [5.903, 0.172, 22.189], [4.147, 1.581, 21.705], [3.243, 2.918, 18.904], [9.402, 0.175, 22.192], [9.402, 9.239, 23.724], [7.45, 1.203, 16.889], [4.152, 9.554, 21.9], [7.651, 1.584, 21.71], [4.152, 8.087, 23.295], [4.264, 1.078, 19.542], [7.74, 4.922, 19.47], [0.648, 2.833, 23.296], [0.753, 6.692, 19.609], [5.896, 3.982, 23.718], [0.596, 10.156, 19.455], [4.621, 8.994, 14.851], [1.098, 3.588, 14.16], [7.654, 8.088, 23.296], [6.086, 0.148, 20.099], [5.899, 5.422, 22.195], [2.399, 5.423, 22.201], [0.95, 9.602, 15.714], [0.862, 4.304, 12.356], [0.651, 8.089, 23.301], [9.399, 1.543, 23.666], [8.01, 3.197, 18.67], [9.527, 5.487, 20.062], [2.324, 5.439, 20.037], [9.401, 5.425, 22.202], [7.654, 6.834, 21.714], [0.834, 6.046, 15.826], [5.728, 2.114, 18.576], [0.375, 1.431, 18.437], [7.652, 4.308, 21.909], [7.655, 9.556, 21.903], [5.04, 4.53, 17.463], [2.401, 6.794, 23.672], [9.948, 4.91, 14.898], [2.397, 1.54, 23.657], [0.65, 4.309, 21.914], [5.904, 6.792, 23.666], [3.069, 8.467, 18.068], [6.068, 8.451, 16.379], [4.146, 4.305, 21.904], [7.649, 2.836, 23.296], [9.398, 3.984, 23.728], [4.068, 4.873, 19.193], [1.184, 9.466, 17.693], [0.647, 6.836, 21.718], [7.36, 6.724, 18.551], [8.134, 4.399, 14.198], [1.765, 2.392, 17.55], [7.915, 8.464, 19.72], [10.1, 1.476, 11.887], [7.738, 1.5, 10.88], [2.764, 2.599, 13.967], [7.374, 7.895, 12.885], [1.283, 3.89, 16.411], [6.948, 6.805, 11.341], [1.223, 6.574, 17.682], [5.835, 6.374, 16.754], [6.807, 2.665, 14.59], [6.227, 0.086, 14.909], [3.108, 8.208, 13.572], [1.588, 8.831, 12.274], [4.095, 10.105, 18.269], [6.12, 2.918, 16.661], [2.207, 5.411, 14.533], [8.266, 9.189, 11.752], [7.66, 9.781, 16.122], [7.628, 9.558, 18.128], [4.716, 6.614, 15.11], [3.733, 0.17, 14.286], [7.978, 8.607, 14.616]]}, "run_times": ["melt and quench of 2 cells with the learned potential PET-MAD, 64 runs (169 atoms): 3,575 to 5,745 s each on 4 vCPUs (AMD EPYC).", "r²SCAN relaxation, 128 runs (169 atoms): 101 to 1,097 s each on 16 vCPUs (AMD EPYC, Intel Xeon).", "HSE06 single point, 4 runs (169 atoms): 649 to 826 s each on 16 vCPUs (AMD EPYC, Intel Xeon)."]}